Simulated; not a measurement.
{"subject": "A step of wet etching: the Si–O bond of Si(OH)₂F–OSiH₃, attacked in water by H₃PO₄, with 6 further water molecules", "context": "The cluster is a free molecule that stands for one site of SiO₂, with no lattice to hold it. The etchant is met in hot phosphoric acid. Clusters and etchants are crossed systematically, so this needn't be a workable etch, and one step's rate isn't a film's etch rate.", "cluster_smiles": "O[Si:1](O)(F)[O:2][SiH3]", "etchant_smiles": "[OH:3]P(O)(O)=O", "numbered_atoms": "1 is the centre, 2 leaves it, and 3 or an atom like it attacks. Protons on N, O, S and halogens are free to move, so the names are of the starting forms.", "total_charge": 0, "method": {"search": "A learned potential (OrbMol-v2), with a correction for the solvent that we fitted to DFT, searched at random for the complexes, intermediates and saddles, with protons passing directly or by way of the other molecules. It kept only paths on which the named etchant breaks the named bond, though a water may bind the centre too, and which leave the cluster's other bonds whole. So an attack by another of the molecules, on another bond or on a capping group may be faster. Most of that search ran on a quicker network that we taught to copy the potential, which then refined the lowest. All structures are closed shells, so no path by way of radicals, or of the solid's own electrons and holes, was searched.", "structures_and_vibrations": "B3LYP-D4 in PySCF, in a C-PCM continuum of water with SMD's radii (but at least 2 Å for metals), then converged the lowest candidates, followed each saddle downhill to both its ends by relaxations in short steps, and gave the vibrations, by differences of its forces. Its basis is def2-SVP on H to F, and def2-TZVP on heavier atoms without the main groups' f functions, with diffuse functions on N, chalcogens and halogens. Every structure, vibration and energy here is from DFT or beyond. ", "energies": "Final energies are single points by PySCF, in the def2-TZVPD basis with density fitting, in SMD's continuum of water at 25 °C, with SMD18's radii for Br and I and at least 2 Å for each metal. Elements past Kr have def2's scalar-relativistic core potentials, and there is no other relativity, no spin–orbit coupling and no counterpoise correction. The second continuum is C-PCM, with 1.2 times the van der Waals radii (1.32 Å for H, and at least 2.4 Å for metals) and no surface tensions. The values in a vacuum are on the same structures. There most ions with two or more negative charges don't bind their last electrons, which only the basis holds in. CCSD(T) is a composite estimate of its basis limit in a vacuum, with ωB97M-V's solvation energy added: Hartree–Fock in quadruple zeta, MP2's correlation extrapolated from triple and quadruple zeta (both by PySCF), and Psi4's DLPNO-CCSD(T) less its local MP2 in triple zeta, with its normal cut-offs, but for a tight one on pairs and looser ones on triples. The bases are jun-cc-pV(n+d)Z for H, B to F and Al to Cl, cc-pwCVnZ for the d block, and aug-cc-pwCVnZ less its highest diffuse shell for the heavier p block, with core potentials from Cu on. The d block's outer cores and the heavier p block's d shells are correlated, and other cores are frozen. On 14 small reactions of ours, the local approximation was 0.014 eV (0.6% of their mean size) from canonical CCSD(T) on average, and at most 0.04 eV (3%), and bound every complex a little too weakly.", "charges_and_bond_orders": "Charges, Wiberg's bond orders (both in intrinsic atomic orbitals) and frontier levels are ωB97M-V's in SMD. Atoms are numbered by their lines in that point's own structure, and angles are in degrees.", "free_energies": "A free energy adds to each method's energy the zero-point and thermal terms of a rigid rotor and harmonic oscillator, with Grimme's free-rotor entropy for soft modes, at 1 mol/L. Each state is the lowest arrangement that was found for it, with no symmetry number or entropy of conformers, so values are for one bond. Changes of conformer and of hydrogen bonds, the moves of protons away from an intermediate's centre or within the reactants' and products' complexes, and a metal's uptake of water are all taken to be fast.", "barriers_and_rates": "The barrier is the largest rise in free energy along the path, from the separate reactants, their complex, or any intermediate that is reached before that rise's top. B3LYP-D4, with estimated thermal terms, judges which minima off the path are so reached. But where such a minimum seemed deep enough to raise the barrier, and its way in lay within about 30 kJ/mol of that top, ωB97M-V at 25 °C settles it for all methods. Every method's barrier is along the path that is lowest by ωB97M-V, which needn't be its own lowest. Rates are Eyring's, with no tunnelling or recrossing. The continuum is that of pure water at 25 °C at every temperature, which is a rough stand-in for a hot or concentrated bath, and its own entropy is counted in the energy. Bringing molecules together costs a gas's entropy here, so a barrier from the separate reactants probably grows too fast with temperature, by roughly 15 kJ/mol in 100 K, and these rates give no reliable activation energy."}, "known_errors": "These calculations missed their check against measurements, in every method. On 31 measured rates of molecules in water, ωB97M-V's barriers are 13 kJ/mol (17%) off on average, which is over a hundredfold in rate. It orders 49 of 53 clearly different pairs of molecules' rates rightly, but its differences are about as far off as the measured ones are large. Against 19 etch rates of Si, Ge and their compounds, each taken as one site's barrier, it's 27 kJ/mol (30%) off, and orders only 16 of 21 clear pairs rightly, so it doesn't predict selectivities. Its 22 activation energies are 30 kJ/mol (51%) too low on average. No molecule tested an oxidation, fluoride's attack on Si, or any bond of Si or Ge but Si–O, and nothing tested HfO₂, ZrO₂, a low-k film or any III–V compound but AlN. For Si–O bonds, ωB97M-V's barriers are 13 kJ/mol (19%) too high on average for four methylsiloxanes with H₃O⁺ and OH⁻, but 30 (30%) too low against six etch rates of silica. In our own tests, three new searches in place of the one, with an earlier and less thorough way of following them up, moved 102 barriers by 4 kJ/mol (6%) on average, 13 of them by over 10, and by at most 26. Converging and vibrating the structures again in a triple-zeta basis on every atom moved 21 smaller cases' barriers by 1.2 kJ/mol (1.4%) on average, and by at most 4. The forces leave out the grid's response. Adding it, on a finer grid, moved 34 structures' free energies by 0.3 kJ/mol on average (0.4% of a typical barrier), and by at most 3.", "separate_reactants": {"about": "The zero of every level is the cluster alone at 1 mol/L, and the etchant together with its waters at 1 mol/L, each in the continuum.", "cluster": {"centre": "Si2", "centre's_charge": 2.03, "centre's_neighbours": [{"atoms": "Si2–O5", "group": "O(Si), which leaves", "length_ang": 1.601, "bond_order": 0.75, "charge": -1.02, "hydrogen_bonds_accepted": 0}, {"atoms": "Si2–O1", "group": "OH", "length_ang": 1.622, "bond_order": 0.77, "charge": -0.91, "hydrogen_bonds_accepted": 0, "angle_from_the_leaving_atom": 113}, {"atoms": "Si2–O3", "group": "OH", "length_ang": 1.62, "bond_order": 0.77, "charge": -0.91, "hydrogen_bonds_accepted": 0, "angle_from_the_leaving_atom": 109}, {"atoms": "Si2–F4", "group": "F", "length_ang": 1.611, "bond_order": 0.62, "charge": -0.59, "hydrogen_bonds_accepted": 0, "angle_from_the_leaving_atom": 107}], "highest_filled_eV": -11.373, "lowest_empty_eV": 0.613, "imaginary_modes_counted_as_real_per_cm": ["38i"]}, "etchant_with_its_waters": {"molecules": "H₃PO₄ + 6 H₂O", "highest_filled_eV": -11.023}}, "mechanism": "associative: the centre takes a new group, and the bond breaks afterwards", "lowest_path_found": [{"point": "the reactants' complex", "molecules": "Si₂H₅O₃F + H₂PO₄⁻ + H₃O⁺ + 5 H₂O", "free_energy_at_25_C_kJ_per_mol": {"PBE0-D3(BJ)": 16.9, "r²SCAN-D4": 13.9, "ωB97M-V in C-PCM": 39.5}, "energy_without_thermal_terms_by_ωB97M-V_kJ_per_mol": -51.2, "centre": "Si2", "centre's_charge": 2.0, "centre's_neighbours": [{"atoms": "Si2–O5", "group": "O(Si), which leaves", "length_ang": 1.608, "bond_order": 0.74, "charge": -1.02, "hydrogen_bonds_accepted": 0}, {"atoms": "Si2–O1", "group": "OH", "length_ang": 1.622, "bond_order": 0.77, "charge": -0.91, "hydrogen_bonds_accepted": 1, "angle_from_the_leaving_atom": 108}, {"atoms": "Si2–O3", "group": "OH", "length_ang": 1.615, "bond_order": 0.79, "charge": -0.92, "hydrogen_bonds_accepted": 1, "angle_from_the_leaving_atom": 113}, {"atoms": "Si2–F4", "group": "F", "length_ang": 1.611, "bond_order": 0.62, "charge": -0.59, "hydrogen_bonds_accepted": 0, "angle_from_the_leaving_atom": 107}]}, {"point": "saddle 1", "what": "Between the two ends of its descents, Si2–O11 forms.", "unstable_mode_per_cm": "145i", "that_mode_mostly_changes": ["Si2–O11"], "free_energy_at_25_C_kJ_per_mol": {"ωB97M-V": 43.1, "PBE0-D3(BJ)": 43.8, "r²SCAN-D4": 38.7, "LC-ωPBE-D3(BJ)": 45.0, "ωB97M-V in C-PCM": 58.6}, "energy_without_thermal_terms_by_ωB97M-V_kJ_per_mol": -33.4, "centre": "Si2", "centre's_charge": 1.95, "centre's_neighbours": [{"atoms": "Si2–O5", "group": "O(Si), which leaves", "length_ang": 1.625, "bond_order": 0.73, "charge": -1.01, "hydrogen_bonds_accepted": 0}, {"atoms": "Si2–O1", "group": "OH", "length_ang": 1.65, "bond_order": 0.72, "charge": -0.88, "hydrogen_bonds_accepted": 1, "angle_from_the_leaving_atom": 119}, {"atoms": "Si2–O3", "group": "OH", "length_ang": 1.642, "bond_order": 0.74, "charge": -0.89, "hydrogen_bonds_accepted": 1, "angle_from_the_leaving_atom": 120}, {"atoms": "Si2–F4", "group": "F", "length_ang": 1.642, "bond_order": 0.56, "charge": -0.62, "hydrogen_bonds_accepted": 0, "angle_from_the_leaving_atom": 99}, {"atoms": "Si2–O11", "group": "O(P)", "length_ang": 2.299, "bond_order": 0.21, "charge": -1.03, "hydrogen_bonds_accepted": 0, "angle_from_the_leaving_atom": 81}], "other_imaginary_modes_counted_as_real_per_cm": ["11i"]}, {"point": "intermediate 1", "what": "an adduct", "molecules": "Si₂H₇PO₇F⁻ + H₃O⁺ + 5 H₂O", "free_energy_at_25_C_kJ_per_mol": {"ωB97M-V": 34.3, "PBE0-D3(BJ)": 34.9, "r²SCAN-D4": 26.8, "LC-ωPBE-D3(BJ)": 34.8, "ωB97M-V in C-PCM": 41.5}, "energy_without_thermal_terms_by_ωB97M-V_kJ_per_mol": -52.5, "centre": "Si2", "centre's_charge": 1.91, "centre's_neighbours": [{"atoms": "Si2–O5", "group": "O(Si), which leaves", "length_ang": 1.653, "bond_order": 0.69, "charge": -1.02, "hydrogen_bonds_accepted": 0}, {"atoms": "Si2–O1", "group": "OH", "length_ang": 1.7, "bond_order": 0.64, "charge": -0.84, "hydrogen_bonds_accepted": 2, "angle_from_the_leaving_atom": 117}, {"atoms": "Si2–O3", "group": "OH", "length_ang": 1.673, "bond_order": 0.7, "charge": -0.87, "hydrogen_bonds_accepted": 1, "angle_from_the_leaving_atom": 121}, {"atoms": "Si2–F4", "group": "F", "length_ang": 1.727, "bond_order": 0.49, "charge": -0.64, "hydrogen_bonds_accepted": 0, "angle_from_the_leaving_atom": 92}, {"atoms": "Si2–O11", "group": "O(P)", "length_ang": 1.779, "bond_order": 0.49, "charge": -0.98, "hydrogen_bonds_accepted": 0, "angle_from_the_leaving_atom": 92}]}, {"point": "saddle 2", "what": "Between the two ends of its descents, H25 moves from O7 to O5.", "unstable_mode_per_cm": "675i", "that_mode_mostly_changes": ["O5–H25", "O7–H25"], "free_energy_at_25_C_kJ_per_mol": {"ωB97M-V": 57.4, "PBE0-D3(BJ)": 54.5, "r²SCAN-D4": 47.3, "LC-ωPBE-D3(BJ)": 53.5, "ωB97M-V in C-PCM": 71.7}, "energy_without_thermal_terms_by_ωB97M-V_kJ_per_mol": -18.0, "centre": "Si2", "centre's_charge": 1.91, "centre's_neighbours": [{"atoms": "Si2–O5", "group": "O(Si), which leaves", "length_ang": 1.85, "bond_order": 0.43, "charge": -0.93, "hydrogen_bonds_accepted": 1}, {"atoms": "Si2–O1", "group": "OH", "length_ang": 1.677, "bond_order": 0.69, "charge": -0.87, "hydrogen_bonds_accepted": 1, "angle_from_the_leaving_atom": 86}, {"atoms": "Si2–O3", "group": "OH", "length_ang": 1.653, "bond_order": 0.75, "charge": -0.91, "hydrogen_bonds_accepted": 1, "angle_from_the_leaving_atom": 92}, {"atoms": "Si2–F4", "group": "F", "length_ang": 1.689, "bond_order": 0.52, "charge": -0.64, "hydrogen_bonds_accepted": 0, "angle_from_the_leaving_atom": 177}, {"atoms": "Si2–O10", "group": "O(P)", "length_ang": 1.693, "bond_order": 0.61, "charge": -0.98, "hydrogen_bonds_accepted": 0, "angle_from_the_leaving_atom": 89}], "other_changing_bonds": [{"atoms": "O5–H25", "length_ang": 1.217, "bond_order": 0.39}, {"atoms": "O7–H25", "length_ang": 1.189, "bond_order": 0.43}]}, {"point": "intermediate 2", "what": "an adduct", "molecules": "Si₂H₈PO₇F + 6 H₂O", "free_energy_at_25_C_kJ_per_mol": {"ωB97M-V": 53.9, "PBE0-D3(BJ)": 52.0, "r²SCAN-D4": 48.6, "LC-ωPBE-D3(BJ)": 51.0, "ωB97M-V in C-PCM": 54.3}, "energy_without_thermal_terms_by_ωB97M-V_kJ_per_mol": -20.3, "centre": "Si2", "centre's_charge": 1.93, "centre's_neighbours": [{"atoms": "Si2–O5", "group": "OH(Si), which leaves", "length_ang": 1.97, "bond_order": 0.34, "charge": -0.85, "hydrogen_bonds_accepted": 0}, {"atoms": "Si2–O1", "group": "OH", "length_ang": 1.663, "bond_order": 0.7, "charge": -0.87, "hydrogen_bonds_accepted": 1, "angle_from_the_leaving_atom": 83}, {"atoms": "Si2–O3", "group": "OH", "length_ang": 1.638, "bond_order": 0.76, "charge": -0.89, "hydrogen_bonds_accepted": 1, "angle_from_the_leaving_atom": 89}, {"atoms": "Si2–F4", "group": "F", "length_ang": 1.667, "bond_order": 0.54, "charge": -0.63, "hydrogen_bonds_accepted": 0, "angle_from_the_leaving_atom": 177}, {"atoms": "Si2–O10", "group": "O(P)", "length_ang": 1.675, "bond_order": 0.63, "charge": -0.97, "hydrogen_bonds_accepted": 0, "angle_from_the_leaving_atom": 87}]}, {"point": "saddle 3", "what": "Between the two ends of its descents, Si2–O5 breaks.", "unstable_mode_per_cm": "131i", "that_mode_mostly_changes": ["Si2–O5"], "free_energy_at_25_C_kJ_per_mol": {"ωB97M-V": 63.0, "PBE0-D3(BJ)": 60.8, "r²SCAN-D4": 55.9, "LC-ωPBE-D3(BJ)": 62.5, "ωB97M-V in C-PCM": 70.7}, "energy_without_thermal_terms_by_ωB97M-V_kJ_per_mol": -13.0, "centre": "Si2", "centre's_charge": 1.96, "centre's_neighbours": [{"atoms": "Si2–O5", "group": "OH(Si), which leaves", "length_ang": 2.312, "bond_order": 0.18, "charge": -0.88, "hydrogen_bonds_accepted": 0}, {"atoms": "Si2–O1", "group": "OH", "length_ang": 1.647, "bond_order": 0.72, "charge": -0.87, "hydrogen_bonds_accepted": 1, "angle_from_the_leaving_atom": 79}, {"atoms": "Si2–O3", "group": "OH", "length_ang": 1.622, "bond_order": 0.78, "charge": -0.89, "hydrogen_bonds_accepted": 1, "angle_from_the_leaving_atom": 84}, {"atoms": "Si2–F4", "group": "F", "length_ang": 1.638, "bond_order": 0.58, "charge": -0.61, "hydrogen_bonds_accepted": 0, "angle_from_the_leaving_atom": 178}, {"atoms": "Si2–O10", "group": "O(P)", "length_ang": 1.639, "bond_order": 0.69, "charge": -0.98, "hydrogen_bonds_accepted": 0, "angle_from_the_leaving_atom": 82}]}, {"point": "the products' complex", "molecules": "SiH₃PO₆F⁻ + SiH₄O + H₃O⁺ + 5 H₂O", "free_energy_at_25_C_kJ_per_mol": {"ωB97M-V": 34.1, "PBE0-D3(BJ)": 22.2, "r²SCAN-D4": 20.2, "LC-ωPBE-D3(BJ)": 31.8, "ωB97M-V in C-PCM": 47.6}, "energy_without_thermal_terms_by_ωB97M-V_kJ_per_mol": -41.3, "centre": "Si2", "centre's_charge": 2.0, "centre's_neighbours": [{"atoms": "Si2–O5", "group": "OH(Si), which leaves", "length_ang": 3.659, "bond_order": 0, "charge": -0.88, "hydrogen_bonds_accepted": 2}, {"atoms": "Si2–O1", "group": "OH", "length_ang": 1.612, "bond_order": 0.81, "charge": -0.92, "hydrogen_bonds_accepted": 0}, {"atoms": "Si2–O3", "group": "OH", "length_ang": 1.615, "bond_order": 0.78, "charge": -0.92, "hydrogen_bonds_accepted": 1}, {"atoms": "Si2–F4", "group": "F", "length_ang": 1.602, "bond_order": 0.63, "charge": -0.58, "hydrogen_bonds_accepted": 0}, {"atoms": "Si2–O10", "group": "O(P)", "length_ang": 1.638, "bond_order": 0.69, "charge": -0.99, "hydrogen_bonds_accepted": 0}]}], "barrier": {"at_25_C_kJ_per_mol": {"ωB97M-V": 63.0, "PBE0-D3(BJ)": 60.8, "r²SCAN-D4": 55.9, "LC-ωPBE-D3(BJ)": 62.5, "ωB97M-V in C-PCM": 71.7}, "range_over_the_methods_kJ_per_mol": 15.8, "that_range_as_percent_of_ωB97M-V's_barrier": 25, "by_ωB97M-V_it_runs": "from the separate reactants to saddle 3", "its_parts_by_ωB97M-V_kJ_per_mol": {"energy_in_a_vacuum": -22.6, "the_continuum": 9.6, "zero_point_energy": 13.6, "thermal_enthalpy": -4.5, "minus_T_times_entropy": 66.9}, "the_same_rise_by_the_structures'_B3LYP-D4_kJ_per_mol": 48.4}, "rates": [{"celsius": 25, "barrier_by_ωB97M-V_kJ_per_mol": 63.0, "log10_of_the_rate_per_second_with_1_mol_per_L_of_etchant": {"ωB97M-V": 1.8, "PBE0-D3(BJ)": 2.1, "r²SCAN-D4": 3.0, "LC-ωPBE-D3(BJ)": 1.8, "ωB97M-V in C-PCM": 0.2}, "log10_of_the_dilute_rate_constant_from_the_separate_reactants_by_ωB97M-V_L_per_mol_s": 1.8}, {"celsius": 80, "barrier_by_ωB97M-V_kJ_per_mol": 75.2, "log10_of_the_rate_per_second_with_1_mol_per_L_of_etchant": {"ωB97M-V": 1.7, "PBE0-D3(BJ)": 2.1, "r²SCAN-D4": 2.8, "LC-ωPBE-D3(BJ)": 1.8, "ωB97M-V in C-PCM": 0.4}}, {"celsius": 160, "barrier_by_ωB97M-V_kJ_per_mol": 92.9, "log10_of_the_rate_per_second_with_1_mol_per_L_of_etchant": {"ωB97M-V": 1.8, "PBE0-D3(BJ)": 2.0, "r²SCAN-D4": 2.6, "LC-ωPBE-D3(BJ)": 1.8, "ωB97M-V in C-PCM": 0.6}}], "another_path": {"mechanism": "associative: the centre takes a new group, and the bond breaks afterwards", "points": ["the reactants' complex", "saddle 1", "intermediate 1", {"point": "saddle 4", "what": "Between the two ends of its descents, Si2–O5 breaks and H25 moves from O7 to O5.", "unstable_mode_per_cm": "145i", "that_mode_mostly_changes": ["Si2–O5"], "free_energy_at_25_C_kJ_per_mol": {"ωB97M-V": 66.2, "PBE0-D3(BJ)": 64.9, "r²SCAN-D4": 61.8, "LC-ωPBE-D3(BJ)": 65.1, "ωB97M-V in C-PCM": 77.9}, "energy_without_thermal_terms_by_ωB97M-V_kJ_per_mol": -2.7, "centre": "Si2", "centre's_charge": 1.96, "centre's_neighbours": [{"atoms": "Si2–O5", "group": "OH(Si), which leaves", "length_ang": 2.303, "bond_order": 0.19, "charge": -0.89, "hydrogen_bonds_accepted": 0}, {"atoms": "Si2–O1", "group": "OH", "length_ang": 1.647, "bond_order": 0.72, "charge": -0.87, "hydrogen_bonds_accepted": 1, "angle_from_the_leaving_atom": 79}, {"atoms": "Si2–O3", "group": "OH", "length_ang": 1.627, "bond_order": 0.77, "charge": -0.88, "hydrogen_bonds_accepted": 1, "angle_from_the_leaving_atom": 83}, {"atoms": "Si2–F4", "group": "F", "length_ang": 1.639, "bond_order": 0.58, "charge": -0.61, "hydrogen_bonds_accepted": 0, "angle_from_the_leaving_atom": 178}, {"atoms": "Si2–O10", "group": "O(P)", "length_ang": 1.635, "bond_order": 0.7, "charge": -0.98, "hydrogen_bonds_accepted": 0, "angle_from_the_leaving_atom": 83}], "other_changing_bonds": [{"atoms": "O7–H25", "length_ang": 1.563, "bond_order": 0.16}]}, "the products' complex"], "barrier_at_25_C_kJ_per_mol": {"ωB97M-V": 66.2, "PBE0-D3(BJ)": 64.9, "r²SCAN-D4": 61.8, "LC-ωPBE-D3(BJ)": 65.1, "ωB97M-V in C-PCM": 77.9}}, "net_reaction": {"about": "That bond's reaction with the neutral reagent, between separate molecules in the continuum with no explicit water, each at 1 mol/L but for water, which is pure. Against eight measured equilibria, ωB97M-V's net reactions are 28 kJ/mol (109%) too favourable for the four in which HF replaces a borate's OH, and 6 (47%) off on average for the rest.", "smiles": "O=P(O)(O)O + O[Si](O)(F)O[SiH3] >> O=P(O)(O)O[Si](O)(O)F + O[SiH3]", "free_energy_at_25_C_kJ_per_mol": {"ωB97M-V": 17.0, "PBE0-D3(BJ)": 16.9, "r²SCAN-D4": 16.9, "LC-ωPBE-D3(BJ)": 16.7, "CCSD(T)": 17.7, "ωB97M-V in C-PCM": 18.8}, "energy_without_thermal_terms_by_ωB97M-V_kJ_per_mol": 13.4}, "starts_in_the_search": 9785, "series": ["Si–OSiH₃, with OH or F on the centre, in which what changes is the number of F groups on the centre", "Si(OH)₂F–OSiH₃ with each etchant"], "structures_ang": {"the separate cluster": ["O -0.941 -0.602 2.108", "Si -0.196 0.343 1.020", "O 1.367 0.497 1.417", "F -0.907 1.789 1.046", "O -0.298 -0.211 -0.478", "Si 0.208 -0.415 -2.037", "H -1.900 -0.738 2.070", "H 1.624 0.772 2.311", "H -0.472 0.583 -2.893", "H -0.159 -1.785 -2.459", "H 1.676 -0.231 -2.105"], "the reactants' complex": ["O 1.131 1.905 -0.600", "Si 2.068 1.045 0.407", "O 1.665 -0.513 0.540", "F 3.577 1.022 -0.155", "O 2.114 1.808 1.821", "Si 1.710 2.992 2.894", "O -2.026 -3.167 -0.285", "P -1.576 -1.663 -0.508", "O -0.585 -1.690 -1.771", "O -2.792 -0.878 -0.913", "O -0.812 -1.169 0.702", "O -1.421 2.752 0.268", "O -2.398 1.495 -1.691", "O 0.121 -4.635 0.164", "O -0.066 0.837 -2.739", "O -1.522 0.929 2.255", "O 1.752 -2.732 -1.056", "H 0.780 1.505 -1.442", "H 0.685 -0.761 0.632", "H 0.767 3.942 2.261", "H 1.081 2.364 4.078", "H 2.946 3.699 3.297", "H -1.252 -3.774 -0.057", "H 0.304 -2.120 -1.588", "H 0.341 -4.728 1.104", "H -0.477 2.651 0.020", "H -2.059 2.041 -0.861", "H -2.617 0.536 -1.351", "H -1.574 1.362 -2.248", "H -2.389 0.769 2.655", "H 0.815 -4.042 -0.207", "H 0.253 0.914 -3.652", "H -0.172 -0.125 -2.548", "H -1.522 2.141 1.048", "H -1.328 0.120 1.716", "H 2.470 -2.873 -1.691", "H 2.008 -1.960 -0.501"], "saddle 1": ["O -0.394 -1.669 0.173", "Si -1.702 -0.980 -0.560", "O -1.495 -0.371 -2.071", "F -2.395 -2.391 -1.036", "O -2.909 -0.421 0.374", "Si -3.234 0.814 1.425", "O 0.677 2.532 1.549", "P 0.640 1.377 0.473", "O 1.394 2.051 -0.748", "O 1.428 0.169 0.960", "O -0.773 1.024 0.075", "O 3.130 -1.083 -0.695", "O 1.385 -2.738 -1.468", "O 0.134 1.818 3.995", "O 0.305 -1.825 -3.605", "O -0.185 1.949 -2.874", "O 1.238 -0.624 3.556", "H 0.281 -1.061 0.573", "H -0.429 -1.318 -3.182", "H -2.272 0.853 2.547", "H -3.305 2.124 0.742", "H -4.578 0.505 1.975", "H 0.435 2.259 2.497", "H 0.850 2.055 -1.589", "H 2.126 -0.726 3.929", "H 2.578 -0.572 -0.042", "H 3.849 -1.483 -0.182", "H 0.656 -2.496 -0.816", "H 2.169 -2.100 -1.199", "H -0.823 1.706 4.106", "H 0.504 0.897 3.978", "H -0.124 -2.497 -4.157", "H -1.083 0.514 -2.185", "H -0.712 2.753 -3.011", "H 0.230 1.764 -3.732", "H 1.023 -2.431 -2.383", "H 1.378 -0.380 2.607"], "intermediate 1": ["O 1.568 0.129 -1.533", "Si 1.350 -1.266 -0.584", "O 0.114 -2.353 -0.878", "F 2.395 -2.137 -1.649", "O 2.372 -1.476 0.698", "Si 3.907 -2.019 0.927", "O 1.386 1.084 2.157", "P 0.022 0.770 1.444", "O -0.570 2.005 0.804", "O -0.851 0.225 2.620", "O 0.193 -0.350 0.409", "O -3.312 2.005 0.461", "O -0.437 1.796 -1.737", "O -2.699 0.686 -1.906", "O -2.503 -1.743 -0.644", "O -3.145 -0.466 1.716", "O 3.037 1.865 0.265", "H 2.130 -0.012 -2.312", "H -1.553 -2.020 -0.716", "H 4.258 -1.745 2.341", "H 4.864 -1.308 0.044", "H 4.005 -3.478 0.681", "H 2.079 1.439 1.511", "H 0.348 -3.066 -1.490", "H -1.787 -0.088 2.310", "H -2.358 2.164 0.657", "H -3.780 2.825 0.677", "H -0.477 2.003 -0.730", "H 0.327 1.137 -1.800", "H -3.105 1.205 -1.173", "H -1.336 1.285 -1.904", "H -3.026 -2.494 -0.963", "H -2.641 -0.232 -1.537", "H -2.943 -1.011 0.916", "H -3.417 0.403 1.343", "H 2.616 1.423 -0.502", "H 2.970 2.815 0.079"], "saddle 2": ["O -1.000 2.204 1.550", "Si 0.455 1.608 0.969", "O 1.688 0.977 1.871", "F 1.161 3.142 1.009", "O -0.396 -0.033 0.892", "Si -1.563 -0.703 1.876", "O 0.328 -0.851 -1.231", "P 0.771 0.501 -1.868", "O -0.028 0.914 -3.061", "O 0.650 1.556 -0.713", "O 2.289 0.420 -2.247", "O 1.683 -1.651 2.590", "O 2.264 -2.442 0.009", "O -2.333 -1.605 -1.749", "O 3.672 -0.050 -0.094", "O -2.538 0.852 -2.481", "O -2.991 2.268 -0.394", "H -0.962 3.132 1.830", "H 1.617 0.029 2.150", "H -2.909 -0.208 1.510", "H -1.507 -2.167 1.664", "H -1.273 -0.373 3.287", "H 2.445 -3.327 -0.341", "H -1.561 0.973 -2.765", "H -0.072 -0.584 -0.144", "H -2.512 -2.257 -2.445", "H 1.897 -2.053 1.716", "H 1.571 -2.049 -0.565", "H 3.376 -0.983 0.016", "H -1.356 -1.569 -1.660", "H 2.457 -1.832 3.144", "H 3.192 0.429 0.612", "H 2.896 0.260 -1.439", "H -2.697 1.417 -1.632", "H -2.582 -0.133 -2.205", "H -3.820 1.978 0.018", "H -2.312 2.209 0.320"], "intermediate 2": ["O -1.630 1.920 1.232", "Si -0.135 1.416 0.708", "O 1.030 0.860 1.718", "F 0.505 2.953 0.641", "O -0.990 -0.359 0.756", "Si -2.097 -0.991 1.864", "O -0.064 -1.281 -1.403", "P 0.267 0.055 -2.022", "O -0.639 0.438 -3.222", "O 0.080 1.176 -0.935", "O 1.700 0.167 -2.586", "O 1.240 -1.695 2.447", "O 1.920 -2.598 -0.051", "O 3.649 1.203 0.955", "O 3.521 -0.597 -1.071", "O -3.123 0.286 -2.777", "O -3.764 1.694 -0.576", "H -1.671 2.856 1.482", "H 1.047 -0.098 1.996", "H -3.465 -0.575 1.497", "H -1.967 -2.461 1.782", "H -1.730 -0.485 3.200", "H 2.010 -3.536 -0.275", "H -1.663 0.368 -3.041", "H -0.692 -0.923 -0.042", "H 2.715 1.175 1.272", "H 1.515 -2.120 1.598", "H 1.171 -2.253 -0.595", "H 3.108 -1.388 -0.651", "H 3.784 2.112 0.647", "H 2.002 -1.795 3.038", "H 3.615 0.072 -0.341", "H 2.494 -0.142 -1.940", "H -3.352 0.792 -1.950", "H -3.380 -0.633 -2.600", "H -3.987 2.605 -0.824", "H -3.026 1.780 0.068"], "saddle 3": ["O -1.564 2.051 1.187", "Si -0.074 1.625 0.632", "O 1.014 0.926 1.613", "F 0.617 3.110 0.564", "O -1.128 -0.430 0.742", "Si -2.127 -1.103 1.882", "O -0.055 -1.204 -1.463", "P 0.310 0.141 -2.055", "O -0.631 0.511 -3.260", "O -0.025 1.259 -0.964", "O 1.734 0.311 -2.513", "O 1.215 -1.598 2.373", "O 1.881 -2.497 -0.144", "O 3.678 0.995 0.977", "O 3.499 -0.642 -0.988", "O -3.143 0.207 -2.745", "O -3.760 1.574 -0.490", "H -1.651 2.978 1.463", "H 0.977 -0.036 1.888", "H -3.545 -0.804 1.570", "H -1.934 -2.572 1.901", "H -1.780 -0.514 3.194", "H 1.993 -3.423 -0.408", "H -1.625 0.382 -3.066", "H -0.818 -0.927 -0.072", "H 2.735 1.090 1.257", "H 1.479 -2.035 1.529", "H 1.119 -2.134 -0.675", "H 2.999 -1.443 -0.617", "H 3.961 1.882 0.704", "H 2.001 -1.649 2.938", "H 3.613 0.024 -0.212", "H 2.813 -0.214 -1.650", "H -3.361 0.690 -1.903", "H -3.344 -0.724 -2.565", "H -4.079 2.457 -0.729", "H -2.993 1.734 0.104"], "the products' complex": ["O -1.155 1.950 1.399", "Si 0.221 1.970 0.559", "O 1.483 1.313 1.322", "F 0.608 3.505 0.314", "O -2.734 -0.168 0.853", "Si -3.549 -1.114 1.953", "O -0.820 -0.997 -0.688", "P -0.307 -0.009 -1.711", "O -1.434 0.402 -2.729", "O 0.030 1.361 -0.950", "O 0.908 -0.427 -2.495", "O -3.603 1.135 -1.466", "O 0.933 -2.441 0.702", "O 3.677 0.530 -0.211", "O 2.676 -1.632 -1.045", "O 2.939 1.497 -2.663", "O 1.091 -0.755 2.849", "H -1.807 1.214 1.263", "H 1.346 0.532 1.953", "H -4.294 -2.191 1.256", "H -2.600 -1.723 2.917", "H -4.488 -0.215 2.658", "H 0.194 -1.986 0.210", "H -2.294 0.708 -2.284", "H -2.026 -0.589 0.270", "H 2.979 0.864 0.397", "H -3.440 0.756 -0.573", "H 0.703 -3.381 0.749", "H 3.151 -0.791 -0.634", "H 3.517 1.020 -1.057", "H -3.633 2.095 -1.334", "H 1.999 -1.223 -1.693", "H 2.100 -2.043 -0.315", "H 2.169 0.884 -2.697", "H 2.551 2.386 -2.675", "H 1.062 -1.478 2.177", "H 1.848 -0.960 3.420"], "saddle 4": ["O -1.496 1.822 1.395", "Si -0.042 1.462 0.709", "O 1.113 0.676 1.542", "F 0.649 2.947 0.763", "O -1.049 -0.609 0.702", "Si -2.266 -1.192 1.667", "O -0.335 -1.104 -1.689", "P 0.107 0.263 -2.142", "O -0.843 0.855 -3.253", "O -0.091 1.274 -0.915", "O 1.516 0.397 -2.658", "O -3.363 0.684 -2.659", "O 2.584 -2.703 -0.317", "O 3.719 1.013 0.751", "O 3.442 -0.500 -1.322", "O 1.505 -1.947 2.100", "O -3.777 1.880 -0.258", "H -1.548 2.694 1.819", "H 1.069 -0.296 1.713", "H -3.585 -0.628 1.295", "H -2.317 -2.669 1.529", "H -1.938 -0.826 3.062", "H 2.201 -2.490 0.569", "H -1.835 0.794 -3.036", "H -0.860 -0.981 -0.222", "H 2.803 0.990 1.119", "H -3.521 1.126 -1.782", "H 3.280 -3.357 -0.149", "H 3.133 -1.395 -0.929", "H 3.890 1.944 0.539", "H -3.925 1.159 -3.290", "H 3.588 0.131 -0.531", "H 2.642 -0.123 -1.882", "H 0.816 -2.553 2.416", "H 2.180 -1.952 2.799", "H -4.459 1.384 0.220", "H -2.986 1.832 0.323"]}, "run_times": ["search by a learned potential (OrbMol-v2) plus a model of solvation (37 atoms): 773 s on 32 vCPUs (Intel Xeon).", "convergence of saddles, with the descents to their ends, by B3LYP-D4 in C-PCM water, in PySCF, 4 runs (37 atoms): 1,273 to 2,318 s each on 16 vCPUs (AMD EPYC, Intel Xeon).", "relaxation of the lowest candidates by B3LYP-D4 in C-PCM water, in PySCF, 5 runs (37 atoms): 183 to 1,002 s each on 16 vCPUs (AMD EPYC, Intel Xeon).", "vibrations by B3LYP-D4 in C-PCM water, in PySCF, 18 runs (37 atoms): 672 to 1,575 s each on 32 vCPUs (AMD EPYC, Intel Xeon).", "def2-TZVPD single points in PySCF, in four functionals in SMD water, and in ωB97M-V also in C-PCM and a vacuum, 9 runs (37 atoms): 1,502 to 2,480 s each on 8 vCPUs (AMD EPYC, Intel Xeon).", "search by a learned potential (OrbMol-v2) plus a model of solvation, 5 runs (11 to 26 atoms): 97 to 1,265 s each on 16 vCPUs (AMD EPYC, Intel Xeon).", "relaxation of the lowest candidates by B3LYP-D4 in C-PCM water, in PySCF, 4 runs (6 to 13 atoms): 17 to 359 s each on 4 vCPUs (AMD EPYC).", "vibrations by B3LYP-D4 in C-PCM water, in PySCF, 3 runs (6 to 11 atoms): 21 to 245 s each on 4 vCPUs (AMD EPYC).", "relaxation of the lowest candidates by B3LYP-D4 in C-PCM water, in PySCF, 2 runs (26 atoms): 303 to 778 s each on 8 vCPUs (AMD EPYC).", "vibrations by B3LYP-D4 in C-PCM water, in PySCF, 3 runs (13 to 26 atoms): 157 to 778 s each on 16 vCPUs (AMD EPYC, Intel Xeon).", "def2-TZVPD single points in PySCF, in four functionals in SMD water, and in ωB97M-V also in C-PCM and a vacuum, 6 runs (6 to 26 atoms): 39 to 909 s each on 4 vCPUs (AMD EPYC).", "search by a learned potential (OrbMol-v2) plus a model of solvation, 2 runs (6 to 8 atoms): 18 to 161 s each on 4 vCPUs (AMD EPYC)."]}